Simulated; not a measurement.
{"material": "amorphous SiO₂/largely crystalline HfO₂ with an oxide layer of 50% Dy and 50% Nd", "family": "dipole layers between amorphous silica and largely crystalline hafnia", "design": {"dopant": "Dy", "codopant": "Nd", "share": 50}, "added_cations_1e14_per_cm2": {"Dy": 3.63, "Nd": 3.63}, "method": "Learned potentials made this structure. NEP89 quenched the two films, and PET-MAD relaxed them, and then, with every mass set to 25 u, melted the middle of the stack at 5000 K, held it at 3200 K for 4.5 ps, cooled it to 1400 K in 9 ps and then to 100 K, and relaxed it. r²SCAN in our DFT code at 500 eV (PAW, Γ point, dipole correction) then relaxed it for up to 12 steps, towards 0.12 eV/Å. Atoms tagged 0 stayed where the potentials put them, and those tagged 2 moved as one body. The undoped stacks' and crystalline oxides' values were calculated beforehand in our DFT code, with the same PAW files. A threshold shift is the vacuum step of a blank, which is the same stack with a layer of HfO₂, less this stack's. The learned potential is poor for open 4f shells, so it melted Y in place of Dy, and only the DFT relaxation tells the two apart. There Dy is trivalent, with its 4f electrons held in the core, so their levels are left out of the gap. The learned potential is poor for open 4f shells, so it melted La in place of Nd, and only the DFT relaxation tells the two apart. There Nd is trivalent, with its 4f electrons held in the core, so their levels are left out of the gap.", "check_against_measurements": "This method missed its check: for six elements, differences between mean shifts were 0.32 V off, where 0.25 was allowed and predicting no change gives 0.44. That supports a large change's direction, and not its size. The other quantities are unchecked. Measured with Dy alone, in other stacks: about −0.25 V from a 1 nm cap, of which an unknown share reached the interface (Van Elshocht et al., Journal of Vacuum Science and Technology B 27, 209, 2009). No measured shift was compared for Nd.", "limits": "There is no silicon channel, gate metal or fixed charge, and the layer was put at the interface by hand. The potentials have no explicit long-range electrostatics. PET-MAD's energies favour large dipoles more than r²SCAN's do, so it probably exaggerates differences between layers. The slab's free faces can set its gap. The melt's height is fixed by an assumed volume for each oxide, which the added thickness mostly repeats.", "note": "This is one small glass. Its step scatters from glass to glass by 0.6 to 1.2 V, depending on the layer, so only the mean of many is a prediction. A state's shares are as our DFT code divides it among the atoms, and another division would give other shares.", "caution": "Some of these results are doubtful; see the notes after them.", "zero_of_the_shifts": "The blank only adds HfO₂ to HfO₂, which should shift nothing, yet its vacuum step lies 0.26 ± 0.05 V from that of the stack with no layer, for an unknown cause. So the zero of these shifts is unsure by about that much, and those from the blank were mostly more negative than the measured ones.", "threshold_shift_of_all_cells_V": {"mean": -0.592, "standard_error": 0.069, "cells": 128, "mean_from_the_stack_with_no_layer": -0.327}, "r2SCAN": {"vacuum_step_hafnia_less_silica_eV": 0.249, "slab_gap_eV": 3.83, "highest_filled_state_shares": {"Si": 0.0, "O": 0.95, "Hf": 0.05, "Nd": 0.0, "Dy": 0.0}, "lowest_empty_state_shares": {"Si": 0.22, "O": 0.68, "Hf": 0.02, "Nd": 0.04, "Dy": 0.04}, "threshold_shift_V": -1.865, "largest_force_left_eV_per_angstrom": 0.565, "dopants": {"Dy": {"effective_coordination_number": 5.2, "oxygen_bond_angstrom": 2.258, "share_of_its_oxygens_on_Si": 0.21, "share_of_its_oxygens_on_Hf": 0.74}, "Nd": {"effective_coordination_number": 5.06, "oxygen_bond_angstrom": 2.382, "share_of_its_oxygens_on_Si": 0.16, "share_of_its_oxygens_on_Hf": 0.79}}, "Si_O_Si_bridges": 46, "oxygens_on_one_Si": 4, "O_O_bonds": 0}, "structure_from_the_learned_potentials": {"cell_angstrom": [10.5, 10.5, 29.0], "elements": "Si O Si O O O O O O Si O O O O Si Si O Si O Si O O O O Si O Si Si O O Si O O Si Si Si O O O Si O Si O O O Si Si Si Si O O O O O O O O O O O Si Si O O Si O O Si O O O O Hf O O O O O O O O O O O Hf Hf Hf O Hf O O O O O Hf Hf O O Hf O Hf O O O Hf O O O O Hf Hf O O Hf O O O O Hf Hf O O Hf Hf O O Hf O O Hf O O O Hf Hf O O O Hf O Hf O Hf O O Nd Dy O Dy Dy O O Dy O Nd O O O O O O O Nd Nd", "tags": "11101010110010101110000110000110000010011010110111100110111000100001110011112122211211121222111221212222121122212221211121121112211112211221222211111111111111111111", "positions_angstrom": [[6.105, 9.995, 10.638], [10.433, 0.784, 10.168], [2.333, 8.504, 11.546], [9.895, 1.526, 6.045], [5.698, 3.026, 12.364], [2.95, 8.216, 5.323], [3.523, 8.775, 12.564], [3.954, 6.67, 8.747], [7.906, 1.813, 11.943], [7.8, 0.43, 12.78], [7.539, 0.433, 5.276], [5.524, 9.154, 5.248], [1.548, 7.042, 11.827], [8.316, 4.594, 7.688], [0.146, 0.37, 11.742], [4.426, 3.384, 8.57], [3.272, 2.231, 12.334], [7.256, 4.702, 8.936], [1.877, 2.434, 10.206], [0.412, 2.685, 6.588], [1.203, 8.597, 7.234], [1.874, 0.763, 8.212], [1.94, 2.366, 6.171], [7.71, 6.189, 9.543], [8.994, 6.858, 10.373], [10.326, 4.081, 6.023], [7.068, 9.426, 5.718], [8.041, 10.284, 8.317], [0.317, 2.795, 8.216], [5.345, 8.761, 9.948], [1.824, 2.746, 11.774], [9.375, 7.399, 7.268], [2.1, 6.208, 6.817], [9.219, 7.242, 5.65], [4.06, 9.236, 5.977], [2.875, 1.327, 7.022], [9.345, 10.361, 12.624], [3.12, 4.274, 8.242], [8.546, 5.795, 5.325], [7.294, 3.333, 11.904], [6.729, 9.814, 12.138], [1.636, 7.568, 6.044], [8.596, 7.633, 11.7], [5.764, 4.244, 8.217], [7.36, 3.779, 10.323], [4.622, 2.232, 11.427], [8.265, 1.59, 6.153], [4.085, 8.275, 9.023], [1.069, 5.679, 11.024], [4.453, 3.139, 10.143], [7.459, 10.283, 9.801], [0.289, 7.352, 5.118], [3.415, 0.221, 5.978], [9.966, 5.608, 10.885], [2.782, 8.647, 9.961], [9.588, 9.929, 7.982], [7.736, 4.257, 13.119], [5.086, 0.757, 10.917], [1.121, 9.592, 11.834], [7.849, 1.303, 7.732], [10.303, 8.498, 8.031], [2.657, 5.803, 8.291], [1.608, 5.812, 9.514], [7.112, 9.356, 7.35], [8.732, 4.411, 6.144], [4.313, 8.902, 7.528], [8.168, 8.371, 5.116], [0.923, 1.648, 9.181], [8.974, 2.326, 15.299], [10.05, 7.882, 9.537], [4.19, 2.051, 7.668], [7.878, 3.098, 5.652], [8.505, 9.841, 18.508], [4.35, 6.027, 20.197], [0.951, 6.015, 20.076], [9.831, 1.064, 18.212], [0.787, 4.301, 23.883], [2.654, 3.241, 18.453], [4.288, 4.302, 23.883], [0.788, 9.551, 23.883], [9.54, 1.892, 21.874], [4.28, 1.003, 20.27], [7.704, 3.049, 19.864], [7.788, 9.55, 23.882], [7.143, 1.592, 16.077], [5.189, 4.181, 14.571], [5.908, 7.26, 19.749], [4.289, 9.55, 23.883], [3.885, 9.363, 17.463], [6.039, 9.867, 22.063], [6.037, 1.894, 21.874], [9.539, 9.867, 22.062], [2.265, 8.302, 17.599], [7.216, 3.5, 16.754], [6.884, 7.237, 16.439], [2.537, 8.4, 23.454], [4.285, 7.11, 23.821], [4.462, 8.678, 19.245], [9.539, 3.15, 23.456], [5.898, 6.095, 17.985], [4.289, 5.735, 22.353], [7.79, 4.301, 23.884], [7.791, 7.108, 23.824], [4.29, 1.86, 23.83], [7.473, 4.633, 18.527], [2.538, 4.619, 22.065], [8.439, 5.95, 17.105], [2.887, 0.648, 18.018], [9.539, 4.614, 22.061], [6.039, 3.15, 23.456], [9.539, 8.399, 23.454], [7.831, 0.52, 20.086], [0.788, 7.108, 23.827], [4.29, 0.488, 22.358], [2.533, 7.146, 21.869], [9.558, 3.955, 18.506], [0.789, 1.86, 23.829], [5.89, 1.063, 17.731], [6.034, 1.835, 19.617], [2.404, 1.648, 19.763], [2.54, 1.898, 21.875], [8.218, 10.422, 16.638], [9.498, 2.186, 19.775], [2.538, 3.152, 23.458], [0.824, 2.986, 20.164], [7.148, 8.346, 18.338], [0.896, 4.522, 18.847], [6.04, 4.618, 22.065], [6.039, 7.143, 21.871], [3.584, 1.989, 16.534], [7.49, 5.913, 20.129], [5.488, 3.602, 18.938], [4.002, 4.086, 16.23], [7.79, 0.485, 22.356], [0.788, 5.737, 22.353], [0.971, 0.326, 20.263], [6.351, 5.654, 15.196], [7.788, 1.858, 23.825], [0.79, 0.487, 22.357], [10.083, 8.677, 18.61], [7.791, 5.734, 22.354], [9.542, 7.143, 21.871], [6.038, 8.4, 23.453], [2.54, 9.871, 22.066], [5.184, 8.425, 16.11], [1.645, 8.359, 19.888], [9.718, 7.808, 13.549], [7.15, 0.493, 14.232], [8.53, 4.586, 15.2], [4.018, 5.013, 18.271], [1.506, 4.337, 11.915], [0.235, 9.04, 15.103], [1.937, 4.618, 15.118], [1.634, 5.454, 17.188], [4.928, 9.695, 14.132], [0.731, 1.736, 12.468], [1.882, 2.457, 15.632], [3.604, 4.886, 13.798], [5.278, 2.146, 15.178], [10.475, 5.798, 14.71], [8.221, 7.729, 15.069], [3.625, 0.103, 15.699], [0.03, 0.764, 15.908], [0.069, 7.397, 16.708]]}, "structure_after_r2SCAN": {"cell_angstrom": [10.5, 10.5, 29.0], "elements": "Si O Si O O O O O O Si O O O O Si Si O Si O Si O O O O Si O Si Si O O Si O O Si Si Si O O O Si O Si O O O Si Si Si Si O O O O O O O O O O O Si Si O O Si O O Si O O O O Hf O O O O O O O O O O O Hf Hf Hf O Hf O O O O O Hf Hf O O Hf O Hf O O O Hf O O O O Hf Hf O O Hf O O O O Hf Hf O O Hf Hf O O Hf O O Hf O O O Hf Hf O O O Hf O Hf O Hf O O Nd Dy O Dy Dy O O Dy O Nd O O O O O O O Nd Nd", "tags": "11101010110010101110000110000110000010011010110111100110111000100001110011112122211211121222111221212222121122212221211121121112211112211221222211111111111111111111", "positions_angstrom": [[6.115, 9.943, 10.601], [10.461, 0.793, 10.147], [2.401, 8.525, 11.491], [9.895, 1.526, 6.045], [5.795, 2.828, 12.263], [2.95, 8.216, 5.323], [3.606, 8.812, 12.461], [3.954, 6.67, 8.747], [8.07, 1.806, 11.809], [7.873, 0.454, 12.687], [7.539, 0.433, 5.276], [5.524, 9.154, 5.248], [1.634, 7.057, 11.786], [8.316, 4.594, 7.688], [0.197, 0.375, 11.705], [4.426, 3.384, 8.57], [3.319, 2.193, 12.291], [7.26, 4.704, 8.927], [1.87, 2.487, 10.205], [0.412, 2.685, 6.588], [1.203, 8.597, 7.234], [1.874, 0.763, 8.212], [1.94, 2.366, 6.171], [7.733, 6.178, 9.542], [9.012, 6.865, 10.374], [10.326, 4.081, 6.023], [7.068, 9.426, 5.718], [8.041, 10.284, 8.317], [0.317, 2.795, 8.216], [5.4, 8.68, 9.917], [1.875, 2.748, 11.787], [9.375, 7.399, 7.268], [2.1, 6.208, 6.817], [9.219, 7.242, 5.65], [4.06, 9.236, 5.977], [2.875, 1.327, 7.022], [9.403, 10.361, 12.566], [3.12, 4.274, 8.242], [8.546, 5.795, 5.325], [7.34, 3.263, 11.807], [6.772, 9.829, 12.084], [1.636, 7.568, 6.044], [8.633, 7.693, 11.654], [5.764, 4.244, 8.217], [7.397, 3.738, 10.247], [4.647, 2.148, 11.366], [8.265, 1.59, 6.153], [4.108, 8.265, 9.012], [1.107, 5.684, 11.037], [4.456, 3.106, 10.126], [7.469, 10.273, 9.788], [0.289, 7.352, 5.118], [3.415, 0.221, 5.978], [10.002, 5.626, 10.911], [2.802, 8.682, 9.9], [9.588, 9.929, 7.982], [7.644, 4.273, 13.002], [5.042, 0.67, 10.8], [1.141, 9.566, 11.761], [7.849, 1.303, 7.732], [10.303, 8.498, 8.031], [2.657, 5.803, 8.291], [1.617, 5.789, 9.516], [7.112, 9.356, 7.35], [8.732, 4.411, 6.144], [4.313, 8.902, 7.528], [8.168, 8.371, 5.116], [0.943, 1.67, 9.184], [9.329, 2.553, 14.802], [10.094, 7.856, 9.516], [4.19, 2.051, 7.668], [7.878, 3.098, 5.652], [8.846, 10.28, 18.044], [4.898, 6.324, 19.848], [1.459, 6.402, 19.677], [10.225, 1.466, 17.767], [1.33, 4.673, 23.519], [3.111, 3.579, 18.03], [4.832, 4.673, 23.519], [1.332, 9.922, 23.519], [10.084, 2.264, 21.51], [4.821, 1.357, 19.904], [8.221, 3.435, 19.571], [8.332, 9.921, 23.518], [7.622, 1.861, 15.789], [5.613, 4.504, 14.268], [6.419, 7.584, 19.411], [4.833, 9.921, 23.519], [4.27, 9.664, 17.233], [6.583, 10.239, 21.699], [6.58, 2.266, 21.51], [10.083, 10.238, 21.698], [2.614, 8.665, 17.432], [7.837, 3.766, 16.493], [7.327, 7.549, 16.153], [3.081, 8.771, 23.09], [4.829, 7.481, 23.457], [4.97, 9.012, 18.934], [10.083, 3.522, 23.092], [6.41, 6.373, 17.674], [4.832, 6.106, 21.989], [8.334, 4.672, 23.52], [8.334, 7.48, 23.46], [4.834, 2.232, 23.466], [7.991, 4.959, 18.2], [3.082, 4.991, 21.701], [8.914, 6.285, 16.744], [3.454, 1.04, 17.692], [10.083, 4.986, 21.697], [6.582, 3.521, 23.092], [10.083, 8.771, 23.09], [8.43, 0.894, 19.798], [1.332, 7.48, 23.463], [4.834, 0.859, 21.994], [3.076, 7.517, 21.505], [10.054, 4.33, 18.179], [1.333, 2.231, 23.465], [6.941, 1.098, 17.611], [6.618, 2.148, 19.334], [2.933, 2.029, 19.426], [3.084, 2.269, 21.511], [8.84, 10.644, 16.069], [10.007, 2.537, 19.41], [3.082, 3.523, 23.094], [1.34, 3.342, 19.779], [7.579, 8.683, 17.947], [1.387, 4.886, 18.477], [6.584, 4.989, 21.701], [6.583, 7.514, 21.507], [3.865, 2.402, 16.159], [8.03, 6.287, 19.773], [5.959, 3.815, 18.464], [4.273, 4.512, 15.843], [8.334, 0.856, 21.992], [1.332, 6.108, 21.989], [1.495, 0.702, 19.87], [6.775, 5.94, 14.941], [8.332, 2.23, 23.461], [1.334, 0.859, 21.992], [10.399, 9.087, 18.247], [8.334, 6.106, 21.99], [10.086, 7.514, 21.507], [6.582, 8.772, 23.089], [3.083, 10.243, 21.702], [5.471, 8.588, 15.893], [1.883, 8.742, 19.612], [10.097, 8.007, 13.321], [7.148, 0.641, 14.082], [8.92, 4.844, 14.902], [4.537, 5.315, 17.935], [1.561, 4.35, 11.958], [0.71, 9.262, 14.8], [2.324, 4.988, 14.686], [1.952, 5.814, 16.755], [5.11, 9.667, 13.96], [0.803, 1.702, 12.467], [2.197, 2.803, 15.204], [4.055, 5.154, 13.363], [5.72, 2.6, 15.157], [10.796, 6.092, 14.37], [8.569, 8.098, 14.754], [4.089, 0.459, 15.395], [0.392, 1.025, 15.494], [0.475, 7.716, 16.448]]}, "notes_on_the_results": {"known_limit": "Where our DFT code holds a lanthanide's 4f shell in the core, it uses pslibrary's PAW files with an added f projector. That projector was set by agreement with VASP, so a repeat in VASP isn't wholly independent. "}, "run_times": ["melt and quench of 2 cells with the learned potential PET-MAD, 64 runs (164 atoms): 3,372 to 6,911 s each on 4 vCPUs (AMD EPYC).", "r²SCAN relaxation in our DFT code, 128 runs (164 atoms): 130 to 1,704 s each on 16 vCPUs (AMD EPYC, Intel Xeon).", "HSE06 single point in our DFT code, 4 runs (164 atoms): 450 to 790 s each on 16 vCPUs (AMD EPYC)."]}